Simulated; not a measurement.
{"formula": "U2Co3BeSi4", "space_group": "P-4m2", "property": "plasma frequency and Fermi velocity", "method": {"name": "r²SCAN", "program": "The DFT code and BoltzTraP2 26.3.1", "known_error": "In our tests on 28 metals, its plasma frequencies missed the measured ones by 13% in the median and were mostly too high, most of all in the magnets Fe and FeSn, at 1.7 and 2.6 times the measured."}, "notes": ["BoltzTraP2 interpolated the bands from 532 irreducible k-points. The sums over the Fermi surface are at 300 K, without spin–orbit coupling, averaged over magnetic domains. The plasma frequency is Drude's, unscreened. All electrons are taken to have one mean free path λ, which isn't calculated. Correlations that make electrons heavier are left out.", "In reality an actinide's 5f bands are much changed by spin–orbit coupling and by correlation, which are left out, so these figures are only a rough guide wherever those bands reach the Fermi level.", "These are the figures of the magnetic order that is given, and can change much with that order.", "The remaining notes are on the crystal's structure and ground state.", "r²SCAN puts the magnetic metals Cr, Fe and Co too low in energy beside many of their compounds, so one that has been made can seem unstable, most of all where that element is among its competing phases.", "A partly filled 5f shell has several states in r²SCAN, and a calculation can end in one that is up to 0.1 eV per atom above the lowest, with another gap and another ranking of the magnetic orders. In our tests, r²SCAN's volumes for metals with moments on uranium ran from 4% too small to 7% too large.", "DFT can miss strong correlation in the 5f bands of uranium, so the real states at the Fermi level may be quite different.", "r²SCAN can give a metal moments that are too large, or that the real one lacks, and can choose the wrong order."], "caution": "The crystal's structure or ground state is in some doubt; see the notes after the results.", "values": {"plasma_frequency_eV": 1.78, "rms_fermi_velocity_1e5_m_per_s": 1.73, "resistivity_times_mean_free_path_1e-16_ohm_m2": 28.9, "lowest_plasma_frequency_eV": 0.97, "highest_plasma_frequency_eV": 2.07, "resistivity_times_mean_free_path_along_best_axis_1e-16_ohm_m2": 21.8, "resistivity_times_mean_free_path_along_worst_axis_1e-16_ohm_m2": 82.6}, "structure": {"cell": {"a": 3.904, "c": 9.427}, "sites": [["U", "2g", 0, 0.5, 0.2492], ["Co", "1a", 0, 0, 0], ["Co", "2g", 0, 0.5, 0.6285], ["Be", "1b", 0.5, 0.5, 0], ["Si", "1c", 0.5, 0.5, 0.5], ["Si", "1d", 0, 0, 0.5], ["Si", "2g", 0, 0.5, 0.8689]], "relaxed_in": "r²SCAN", "starting_structure": "a calculated one from the Alexandria database"}, "ground_state": {"method": "r²SCAN", "program": "dft", "energy_above_hull_meV_per_atom": 56, "magnetic_order": "antiferromagnetic"}, "notes_on_the_results": {"notes": ["The plasma frequency is 2.07 eV in the ab plane and 0.97 along c, with a root mean square of 1.78. On their own k-mesh, these sums have 0.58 states per eV and atom at the Fermi level.", "The resistivity times λ is 21.8 × 10⁻¹⁶ Ω m² in the ab plane and 82.6 along c, with a harmonic mean of 28.9.", "The remaining notes are on the crystal's structure and ground state.", "The ground state's moments on uranium are the spins alone, without the orbital moments that spin–orbit coupling brings. The real moments on uranium, and their order, may be quite different, and in many such metals they vanish.", "In its magnetic order, a distortion strains the crystal by up to 0.5% and shifts atoms by up to 0.04 Å, which is averaged out in the structure that is given."]}, "run_times": {"this_property": ["r²SCAN single point with band energies, 6 runs (20 atoms, 400 k-points, spin-polarised): from 1.9 min to 4.1 min (both of those: bands at 320 k-points) on 16 vCPUs, summing to 16 min.", "BoltzTraP2, band interpolation and Boltzmann transport, 3 runs (20 atoms): from 5 s (28 bands, 77 irreducible k-points) to 5 s (30 bands, 532 irreducible k-points) on 4 vCPUs, summing to 15 s.", "Together these used 4.3 vCPU-hours."]}}